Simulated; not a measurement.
{"material": "amorphous Si₅₈C₂₃N₁₉ at 2.242 g/cm³", "family": "covalent amorphous films", "design": {"base": "Si", "second": "N", "second_percent": 19, "third": "C", "third_percent": 23, "fourth": null, "fourth_percent": 0, "packing": 85}, "method": "VASP, version 6.6.1. Learned potentials (NEP89, and with Si also a NEP fitted to PBEsol) cool six melts of 100 to 155 atoms at the design's density, with springs that keep H₂, N₂ and O₂ from forming, and with Si also keep O from bonding to C or H. Each melt is cooled at four rates, and PET-MAD anneals the lowest in energy of those with no crystallites or stacked layers, so a design can end amorphous only because it was cooled faster. r²SCAN+rVV10 (PAW, one k-point) relaxes each glass's atoms at 0 K, and gives its stresses under strains of 1.5%, in which the potential proposes how the ions follow. Directions in which it slides are pinned, which can raise a modulus and lower κ, and a cell over 1.6 times as stiff as the median is left out. On four cells, r²SCAN gives the spectrum of independent electrons, whose empty bands are raised by HSE06's shift, and a finite field gives ε∞ and the Born charges, for κ. Where those miss their sum rule by over 0.015 e an atom the field is run again, and one that stays over 0.1 is left out. The index is from that ε∞, with the spectrum's dispersion. A cell has no ε∞ where its r²SCAN gap at the field's one k-point is under 0.25 eV, or where ε∞ differs by over 1.4 times between axes, is over 20, or lies far above its own spectrum's sum. Each cell's numbers of atoms are rounded so that it has an even number of electrons. The random starts are fixed, so a design always gives the same cells, and designs a point or two apart often share some.", "check_against_measurements": {"summary": "Against measurements on deposited films, at their measured densities, this method's mean error, and its root-mean-square error in a change, were: Young's modulus 15% high and 31% (9 cases, and 4 with no value); index 31% high and 76% (10 cases, and 7 with no value); dielectric constant κ 4% low and 23% (13 cases, and 1 with no value). Over amorphous materials of all sorts, they were 1% high and 2% for 50 bond lengths, and 1% high and 13% for 53 coordination numbers. The index did no better than predicting no change. No formation energy or thermal conductivity was compared.", "properties": {"Young's modulus": {"bar": "missed, with an error in a change of 31%, against a bar of 22% and 143% for predicting no change", "least_change_taken_as_resolved": "37%"}, "dielectric constant κ": {"bar": "missed, with an error in a change of 23%, against a bar of 15% and 40% for predicting no change", "least_change_taken_as_resolved": "27%"}, "mean bond length": {"bar": "missed, with an error in a change of 2.7% among films, against a bar of 2% and 22% for predicting no change", "least_change_taken_as_resolved": "4%"}, "mean coordination number": {"bar": "missed, with an error in a change of 13% (15% among films), against a bar of 10% and 69% for predicting no change", "least_change_taken_as_resolved": "17%"}}, "failed": {"refractive index": "an error in a change of 76%, against a bar of 3.5% and 18% for predicting no change"}}, "no_result": "Too few cells gave a relaxed glass. 1 of the 6 melts ended with crystallites or stacked layers, and is left out. At this density 3 of the 6 melts ended with a large hole, or with no network that runs through the cell in all three directions, and are left out.", "run_times": ["melt and quenches on learned NEPs in LAMMPS, and an anneal on PET-MAD-S 1.6, 6 runs (96 to 104 atoms): 2,279 to 6,065 s each on 4 vCPUs (AMD EPYC, Intel Xeon).", "r²SCAN+rVV10 relaxation in VASP, 2 runs (96 to 104 atoms): 394 to 1,085 s each on 16 vCPUs (AMD EPYC, Intel Xeon).", "r²SCAN response to a field in VASP (96 atoms): 878 s on 16 vCPUs (Intel Xeon).", "r²SCAN+rVV10 force constants in VASP (96 atoms): 434 s on 16 vCPUs (Intel Xeon).", "r²SCAN+rVV10 elastic constants in VASP, 2 runs (96 to 104 atoms): 1,036 to 1,156 s each on 16 vCPUs (AMD EPYC, Intel Xeon).", "HSE06 levels in VASP (96 atoms): 132 s on 16 vCPUs (AMD EPYC).", "r²SCAN optical spectrum in VASP (96 atoms): 596 s on 16 vCPUs (AMD EPYC)."]}